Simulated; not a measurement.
{"formula": "AmSb5O12", "space_group": "R-3m", "property": "magnetic ground state among collinear orders", "method": {"name": "r²SCAN", "program": "dft", "known_error": "On compounds of Ce, Yb and the actinides in our tests, it told rightly whether a magnet has a net moment or is an antiferromagnet in 29 of 41, and gave moments to 30 of 43 that have no magnetic order."}, "notes": ["The moments are spins alone, and a site's is that within a sphere whose radius is about 0.4 of its atom's shortest bond.", "The values with spin–orbit coupling rest on a further run, with no atom moved and the spins started along c. All the others leave it out.", "Nearly all the compounds of Am from which the hull is built are copies of like elements' compounds, so a missing competing phase is likelier than usual.", "A partly filled 5f shell has several states in r²SCAN, and a calculation can end in one that is up to 0.1 eV per atom above the lowest, with another gap and another ranking of the magnetic orders. In our tests against measurement, r²SCAN bound trivalent americium too weakly, by about 0.8 eV for each Am atom, and tetravalent by 0.4. So it can make americium divalent where it really isn't.", "The moments on americium are the spins alone, without the orbital moment. In trivalent americium, the usual kind, the orbital moment cancels the spin, so americium may really have no moment.", "r²SCAN puts the filled 5f levels of americium too high and the empty ones too low, so the real gap may be much wider than r²SCAN's, as it was by 1.5 to 2 eV in our tests of three dioxides.", "With spin–orbit coupling a gap in r²SCAN is usually too narrow, so it needn't be nearer the real one than the gap without."], "caution": "Some of these results are doubtful; see the notes after them.", "values": {"magnetic_order": "ferromagnetic", "kind_of_order_is_decided_in_this_method": false, "net_moment_μB_per_formula_unit": 6.0, "magnetisation_T": 0.28, "site_moments_μB": {"Am": 5.71}, "with_spin_orbit": {"sizes_of_spin_moments_μB": {"Am": 5.51}, "net_spin_moment_μB_per_formula_unit": 5.82}, "without_it_on_the_same_k_points": {"sizes_of_spin_moments_μB": {"Am": 5.71}, "net_spin_moment_μB_per_formula_unit": 6.0}, "list_of_orders_from_another_structure_or_filling": [{"order": "spins opposed in 2/3 of the Am–Am pairs at 6.87 Å", "energy_meV_per_magnetic_atom": -139}, {"order": "spins opposed in 1/3 of the Am–Am pairs at 6.87 Å", "energy_meV_per_magnetic_atom": -135}, {"order": "parallel spins", "energy_meV_per_magnetic_atom": 0}, {"order": "spins opposed in all of the Am–Am pairs at 6.87 Å", "energy_meV_per_magnetic_atom": 6.4}]}, "structure": {"cell": {"a": 7.304, "c": 16.26}, "sites": [["Am", "3a", 0, 0, 0], ["Sb", "6c", 0, 0, 0.3505], ["Sb", "9d", 0.5, 0, 0.5], ["O", "18h", 0.1242, 0.8758, 0.1322], ["O", "18h", 0.1316, 0.8684, 0.7151]], "relaxed_in": "r²SCAN", "starting_structure": "a guess, made by putting other elements into another crystal's structure, with its cell estimated from like compounds, by learned potentials and a fit to DFT's volumes"}, "ground_state": {"method": "r²SCAN", "program": "dft", "energy_above_hull_meV_per_atom": 11}, "notes_on_the_results": {"notes": ["By their coarse meshes of k-points, the list's energies can be several meV off.", "The magnetic order is undecided, since the lowest states are too close to rank with confidence. One of them has opposed spins and no net moment, and the values are for another.", "This is the lowest state found from six collinear starts. The list's distances and energies, per Am, are from rougher runs with fewer k-points, on the structure to which parallel spins first relaxed. With the two compared states relaxed and with the full k-points, the best other state lies 0.4 meV per Am higher. In the list, the states at 0 and +6.4 are metals.", "Parallel spins gain 153 meV per Am on leaving the crystal's symmetry, under which the electrons share a degenerate level's orbitals equally. That comes from filling some of those orbitals rather than others, together with the distortion, and mostly from the filling if the atoms hardly move.", "Spin–orbit coupling, which the search of orders leaves out, splits an f shell's levels by itself, so the real crystal may gain nothing by distorting.", "A distortion to a lower symmetry strains the crystal by up to 0.3% and shifts atoms by up to 0.05 Å, which is averaged out in the structure that is given. Before that averaging, Am has 12 O at 2.64 to 2.72 Å.", "The list is from before parallel spins gained 153 meV per Am, so its differences hold much of that gain, and aren't couplings of the spins."]}}